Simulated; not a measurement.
{"formula": "MgTi2O5", "space_group": "Cmcm", "property": "relaxed structure and ground state", "method": {"name": "PBEsol", "program": "dft", "in_general": "The crystal is relaxed with density functional theory in a plane-wave PAW code, using PBEsol, a GGA functional, with spin. DFT starts from a learned potential's guess (PET-MAD or PET-OMat) where that lies near the starting structure, and from the starting structure too where the guess goes far. A few collinear magnetic orders are tried wherever a moment survives, and the relaxation keeps the starting symmetry unless such an order lowers it. All this is at 0 K, for perfectly ordered crystals, without zero-point energy, spin–orbit coupling, a Hubbard U or long-range dispersion forces.", "caveats": ["Real samples have Mg and Ti partly exchanged. This is the fully ordered structure."]}, "values": {"volume_Å3_per_atom": 11.3, "density_g_per_cm3": 3.68, "formation_energy_eV_per_atom": -3.071, "band_gap_eV": 2.83, "least_direct_gap_eV": 2.87, "magnetic_order": "none"}, "structure": {"cell": {"a": 3.724, "b": 9.713, "c": 9.994}, "sites": [["Mg", "4c", 0, 0.197, 0.25], ["Ti", "8f", 0, 0.1328, 0.5665], ["O", "4c", 0, 0.7847, 0.25], ["O", "8f", 0, 0.0464, 0.1131], ["O", "8f", 0, 0.3137, 0.0617]], "relaxed_in": "PBEsol", "starting_structure": "a calculated one from the Materials Project", "before_relaxation": {"space_group": "Cmcm", "cell": {"a": 3.741, "b": 9.735, "c": 10.001}, "sites": [["Mg", "4c", 0, 0.1964, 0.25], ["Ti", "8f", 0, 0.1333, 0.5667], ["O", "4c", 0, 0.7832, 0.25], ["O", "8f", 0, 0.0469, 0.1132], ["O", "8f", 0, 0.3134, 0.0621]]}}, "notes_on_the_results": {"notes": ["Relaxed MgTi₂O₅: space group Cmcm, 16 atoms in the primitive cell, 11.30 Å³ per atom, 3.68 g/cm³", "Neighbours: Mg has 6 O (2 at 2.00, 2 at 2.05 and 2 at 2.20 Å). Ti has 6 O at 1.80 to 2.17 Å [TiO₆ octahedron, uneven bonds, angles 77 to 105°]. O1 has 2 Ti at 2.00 Å and 2 Mg at 2.05 Å. O2 has 2 Ti at 1.80 and 1.98 Å and 1 Mg at 2.00 Å. O3 has 3 Ti (2 at 1.93 and 1 at 2.17 Å, the nearest two 149° apart) and 1 Mg at 2.20 Å. The shortest Ti–Ti distance is 2.90 Å, Mg–Ti 3.09 Å and Mg–Mg 3.72 Å.", "Formation energy: −3.071 eV per atom, from hcp Mg (space group P6_3/mmc), ω-Ti (space group P6/mmm; PBEsol puts this form 14 meV per atom lower than hcp Ti) and O₂ molecules.", "Magnetism: no moments survive from a start with parallel spins.", "Band gap (PBEsol): 2.83 eV, indirect, from Γ to the zone-boundary point k = (0, 1, 0). The least direct gap is 2.87 eV, at Γ. Here k is in the reciprocal axes of the conventional cell."]}, "run_times": {"this_calculation": ["PBEsol single point, 2 runs (16 atoms): 24 s (48 k-points, spin-polarised) and 24 s (240 k-points) on 4 vCPUs (Intel Xeon).", "PBEsol relaxation (16 atoms, 48 k-points, 8 steps): 26 s on 4 vCPUs (Intel Xeon).", "PBEsol single point with band energies, 2 runs (16 atoms, 48 k-points): 8 s (bands at 8 k-points) and 17 s (bands at 84 k-points) on 4 vCPUs (Intel Xeon).", "Together these used 6.6 vCPU-minutes."]}}